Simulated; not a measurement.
{"film": "borophosphosilicate glass with three B and two P to 14 Si", "gas": "CH₃OH", "bond": "Si–O", "reaction": "Si–O + CH₃OH → Si–OCH₃ + H–O", "method": "Plane-wave PAW DFT in VASP 6.6.1, at Γ, in fixed periodic cells with one molecule and no spin. The learned potential PET-MAD, with D3(BJ), proposed paths from each bond's roomiest sides, chose the bonds that DFT repeats, and chose the optimiser's steps. r²SCAN+rVV10 converged every minimum and saddle on its own forces at 400 eV, and relaxed down both sides of each saddle. Vibrations, and the energies that an outcome or a doubt quotes, are also at those settings. The other energies are single points at those structures, at 600 eV and with harder PAW datasets for most non-metals, in r²SCAN+rVV10, r²SCAN, rev-vdW-DF2 and PBE0-D3(BJ), of which the last three may prefer other structures. The top and the products were also tried as a triplet and with opposed spins, in r²SCAN+rVV10.", "cells": "The film is modelled by 5 periodic cells, with no surface, which were chosen from 12 for a low energy and a wide gap. Each was built from chosen groups, with no dangling bond, by Wooten, Winer and Weaire's bond switching on our own rough springs, at a chosen 2.18 g/cm³, so its chemistry is assumed, and a deposited film has more defects. The learned potential PET-MAD-S 1.6 then relaxed each, with or without a brief anneal, and kept whichever of 40 or more local disturbances lowered it, and r²SCAN+rVV10 relaxed it to zero stress. This record uses 3 of them, with their atoms relaxed again in VASP.", "atoms_in_a_cell": {"Si": 28, "B": 6, "P": 4, "O": 75}, "check_against_measurements": "These reactions missed our check against the literature, which is thin, and covers only H₂O and H₂ at Si–O, Ge–O, Si–Si and Si–N. With zero-point energies, r²SCAN+rVV10's lowest energies of reaction were 0.5 to 1.6 eV under four measured enthalpies, in silica, a sodium silicate and amorphous silicon, with one sign right. That mean error of 1.1 eV, or 530% of their size, misses both our first mark of 35% and the looser 0.3 eV that replaced it. Looking afterwards, we found each measured value between our lowest and typical ones, so these quickly made cells' most strained bonds are probably weaker than those that such measurements see. Only two of three measured orders were right, as H₂ came out harder to free from silicon than from its nitride. Two barriers met their mark of 25% on average, which says little: H₂'s release from silicon was 36% too high, and SiO₂'s typical barrier for H₂O matched a value that a model only extrapolates from the growth of cracks.", "known_errors": "In 14 such reactions of small molecules, all four functionals put the top too low against CCSD(T), by 0.16 to 0.23 eV on average (12 to 18%). So their agreement doesn't bound the error, and a rate may be 10³ to 10⁴ times too high at 25 °C, though tunnelling would raise the true one. Their energies of reaction were 0.03 to 0.05 eV off (4 to 8%). At 26 bonds in films, none of them a sulphide or selenide, our second DFT code agreed in r²SCAN+rVV10 to about 0.01 eV (1 to 2%). So did a 2×2×2 mesh, but for In₂O₃ and silicon's Si–Si, where it was 0.05 to 0.08 eV higher (3 to 13%). The search can miss the molecule's lowest pose near a bond, which leaves a barrier too low. The rest is by the learned potential. In a cell twice as wide, tops moved by 0.05 eV on average (3%) and products by 0.08 eV (13%), mostly down. The choice of random bonds leaves a typical value unsure by about 0.2 eV (11% of a top, and 27% of an energy of reaction), and a lowest value depends on these cells' few most strained bonds. In eight cases of silicon's compounds with no metal, a search with twice the effort moved no lowest or median top or energy of reaction by over 0.07 eV (7% of their mean size).", "definitions": "The molecule H–Y splits across one of the film's bonds M–X, to give M–Y and X–H. Here M is Si, X is O, and Y is the molecule's O. Energies over the free gas include the strain of making room in a cell of fixed volume, which a surface would spare, and which can outweigh the bonds' own energies in a dense film or for a large molecule. The molecule reacts alone, inside the film. A second molecule, a surface, a charge or a radical can lower the barrier greatly. Other reactions, as where H goes to an atom that isn't bonded to M, weren't searched, and may be easier or end lower. These products too may lie lower once they have moved further apart. The top is the path's highest saddle, and the barrier counts from the lowest minimum found before it, which is usually the intact molecule near the bond or bound to M. Its way through the film to that minimum isn't included, and may be the slower step. The potential also proposed other forms of the molecule and of the products near the path's two ends, and the ways between those and the path weren't followed. The energy of reaction is that of the products' lowest form found. Where the film relaxed lower once the gas was taken away, energies count from that. Rates are for one bond, by harmonic transition-state theory, with no tunnelling or back reaction. Only the molecule, M, X and X's own H vibrate, none more softly than 60 cm⁻¹. A prefactor goes with the barrier as given, and so holds the zero-point term. The rate at 1 bar is the rate once there times the chance that a molecule is there, in equilibrium with an ideal gas, and free energies have each gas at 1 bar. The film needn't last at these temperatures.", "search": "The cells have 336 such bonds. The potential searched 24 at random, and 24 more whose tops or products were their cell's lowest in a quicker look at the rest. At the random ones it found a saddle at 24. Those counts aren't DFT's. At each bond with a barrier the potential then tried eight more poses of the intact molecule, and any in which the film had moved far or settled was passed over. DFT relaxed the lowest if it looked likely to add at least 0.08 eV and a tenth to the barrier, beyond any lasting change of the film at the path's start. ", "summary_eV": {"the lowest top over the free gas": {"r²SCAN+rVV10": 0.02, "r²SCAN": 0.44, "rev-vdW-DF2": 0.06, "PBE0-D3(BJ)": 0.11, "note": "With the gas taken from the path's start, the film relaxes to a form 0.16 eV over its first, so energies over the bare film may be too high by as much, and the barrier off by as much. The path's stretches weren't all joined by saddles' own descents, so it may have a further hump."}, "the barrier at the bond with the lowest top": {"r²SCAN+rVV10": 0.64, "r²SCAN": 0.66, "rev-vdW-DF2": 0.6, "PBE0-D3(BJ)": 0.65, "note": "With the gas taken from the path's start, the film relaxes to a form 0.16 eV over its first, so energies over the bare film may be too high by as much, and the barrier off by as much. The path's stretches weren't all joined by saddles' own descents, so it may have a further hump."}, "the lowest energy of reaction": {"r²SCAN+rVV10": -0.74, "r²SCAN": -0.35, "rev-vdW-DF2": -0.58, "PBE0-D3(BJ)": -0.64}, "a typical top over the free gas": {"r²SCAN+rVV10": 1.64, "r²SCAN": 2.05, "rev-vdW-DF2": 1.73, "PBE0-D3(BJ)": 1.76, "note": "It's over 3 bonds. A doubt at one of them: The path's stretches weren't all joined by saddles' own descents, so it may have a further hump."}, "a typical barrier": {"r²SCAN+rVV10": 1.63, "r²SCAN": 1.63, "rev-vdW-DF2": 1.55, "PBE0-D3(BJ)": 1.62, "note": "It's over 3 bonds. A doubt at one of them: The path's stretches weren't all joined by saddles' own descents, so it may have a further hump."}, "a typical energy of reaction": {"r²SCAN+rVV10": 0.41, "r²SCAN": 0.84, "rev-vdW-DF2": 0.5, "PBE0-D3(BJ)": 0.57, "note": "It's over 3 bonds."}}, "methods_agree_on": {"the sign of the lowest energy of reaction": true, "the sign of a typical energy of reaction": true, "the order of the bonds' tops": true, "the order of their energies of reaction": true}, "bonds": [{"cell": 1, "atoms_M_and_X": [16, 84], "chosen_for": "a low top", "outcome": "The path has one saddle. The barrier counts from another minimum of the molecule's, which lies 0.38 eV under the path's start. With the rest of the film held, the reacting atoms have no unstable vibration at the top, so their softest stands in for it, and any rate is rougher.", "over_the_free_gas_and_the_bare_film_eV": {"before the top": {"r²SCAN+rVV10": -0.63, "r²SCAN": -0.23, "rev-vdW-DF2": -0.54, "PBE0-D3(BJ)": -0.54}, "top": {"r²SCAN+rVV10": 0.02, "r²SCAN": 0.44, "rev-vdW-DF2": 0.06, "PBE0-D3(BJ)": 0.11}, "products": {"r²SCAN+rVV10": -0.65, "r²SCAN": -0.25, "rev-vdW-DF2": -0.51, "PBE0-D3(BJ)": -0.58}}, "barrier_eV": {"r²SCAN+rVV10": 0.64, "r²SCAN": 0.66, "rev-vdW-DF2": 0.6, "PBE0-D3(BJ)": 0.65}, "r²SCAN+rVV10": {"zero-point_energies_to_add_eV": {"before the top": 0.07, "top": 0.05, "products": 0.06}, "bare_film": {"M's_neighbours_Å": "O 1.61, O 1.61, O 1.62, O 1.66", "X's_neighbours_Å": "P 1.57, Si 1.66", "angles_at_X_from_M_degrees": [123], "distances_Å": {"M–X": 1.66}, "Bader_charges": {"M": 3.26, "X": -1.59}, "gap_at_Γ_eV": {"r²SCAN+rVV10": 5.78, "PBE0-D3(BJ)": 7.81}}, "before the top": {"distances_Å": {"M–X": 1.66, "M–Y": 3.43, "Y–H": 0.98, "X–H": 3.79}, "Bader_charges": {"M": 3.26, "X": -1.59, "Y": -1.21, "H": 0.65}, "Y's_neighbours_Å": "H 0.98, C 1.42", "other_bonds_changed": {"made": {"B–O": 1}}, "gap_at_Γ_eV": {"r²SCAN+rVV10": 4.53, "PBE0-D3(BJ)": 6.58}}, "top": {"distances_Å": {"M–X": 2.28, "M–Y": 1.75, "Y–H": 1.01, "X–H": 2.33}, "Bader_charges": {"M": 3.25, "X": -1.51, "Y": -1.36, "H": 0.69}, "other_bonds_changed": {"made": {"B–O": 1}}, "gap_at_Γ_eV": {"r²SCAN+rVV10": 5.55, "PBE0-D3(BJ)": 7.58}}, "products": {"distances_Å": {"M–X": 3.08, "M–Y": 1.63, "Y–H": 1.5, "X–H": 1.02}, "Bader_charges": {"M": 3.26, "X": -1.46, "Y": -1.41, "H": 0.68}, "Y's_neighbours_Å": "C 1.44, Si 1.63", "other_bonds_changed": {"made": {"B–O": 1}}, "gap_at_Γ_eV": {"r²SCAN+rVV10": 5.62, "PBE0-D3(BJ)": 7.65}}, "atoms_about_M_at_the_top_Å": "Si(M) 0.00 0.00 0.00; O 0.45 -0.98 -1.20; O 0.77 -0.33 1.37; O 0.56 1.48 -0.44; O(Y) -1.55 0.61 0.54; O(X) -1.23 -1.86 0.47; H(H) -1.77 0.19 1.43; B 0.39 2.01 -1.69; O -0.39 1.27 -2.55; Si 0.31 -0.56 2.90; C -2.62 1.45 -0.03; H -2.16 2.22 -0.65; O -1.32 -0.33 2.90; P -2.49 -2.30 -0.17; H -3.29 0.79 -0.59; O -2.67 -1.60 -1.54; H -3.13 1.92 0.81; O -3.75 -1.79 0.64; O -2.64 -3.80 -0.38; Si -2.50 -0.79 3.96", "rates": {"25 °C": {"log10_prefactor_per_s": 12.3, "log10_rate_once_there_per_s": 1.4, "log10_rate_at_1_bar_per_s": 1.4, "its_range_over_the_methods": [-4.8, 1.5], "free_energy_of_reaction_eV": -0.07}, "400 °C": {"log10_prefactor_per_s": 12.1, "log10_rate_once_there_per_s": 7.3, "log10_rate_at_1_bar_per_s": 3.0, "its_range_over_the_methods": [-0.1, 3.0], "free_energy_of_reaction_eV": 0.6}, "900 °C": {"log10_prefactor_per_s": 12.1, "log10_rate_once_there_per_s": 9.3, "log10_rate_at_1_bar_per_s": 3.5, "its_range_over_the_methods": [1.7, 3.5], "free_energy_of_reaction_eV": 1.44}}}, "doubts": ["Some of these results are doubtful; see the notes after them."], "notes_on_the_results": {"doubts": ["With the gas taken from the path's start, the film relaxes to a form 0.16 eV over its first, so energies over the bare film may be too high by as much, and the barrier off by as much.", "The path's stretches weren't all joined by saddles' own descents, so it may have a further hump."]}}, {"cell": 1, "atoms_M_and_X": [28, 89], "chosen_for": "a low top", "outcome": "The path has one saddle. The barrier counts from another minimum of the molecule's, which lies 0.06 eV under the path's start. With the rest of the film held, the reacting atoms have no unstable vibration at the top, so their softest stands in for it, and any rate is rougher.", "over_the_free_gas_and_the_bare_film_eV": {"before the top": {"r²SCAN+rVV10": -0.66, "r²SCAN": -0.27, "rev-vdW-DF2": -0.51, "PBE0-D3(BJ)": -0.55}, "top": {"r²SCAN+rVV10": 0.2, "r²SCAN": 0.58, "rev-vdW-DF2": 0.32, "PBE0-D3(BJ)": 0.27}, "products": {"r²SCAN+rVV10": -0.6, "r²SCAN": -0.21, "rev-vdW-DF2": -0.45, "PBE0-D3(BJ)": -0.51}}, "barrier_eV": {"r²SCAN+rVV10": 0.85, "r²SCAN": 0.84, "rev-vdW-DF2": 0.83, "PBE0-D3(BJ)": 0.82}, "r²SCAN+rVV10": {"zero-point_energies_to_add_eV": {"before the top": 0.07, "top": 0.04, "products": 0.06}, "bare_film": {"M's_neighbours_Å": "O 1.61, O 1.61, O 1.62, O 1.63", "X's_neighbours_Å": "P 1.56, Si 1.63", "angles_at_X_from_M_degrees": [151], "distances_Å": {"M–X": 1.63}, "Bader_charges": {"M": 3.27, "X": -1.6}, "gap_at_Γ_eV": {"r²SCAN+rVV10": 5.78, "PBE0-D3(BJ)": 7.81}}, "before the top": {"distances_Å": {"M–X": 1.64, "M–Y": 4.1, "Y–H": 0.98, "X–H": 4.45}, "Bader_charges": {"M": 3.27, "X": -1.6, "Y": -1.2, "H": 0.65}, "Y's_neighbours_Å": "H 0.98, C 1.42", "gap_at_Γ_eV": {"r²SCAN+rVV10": 4.43, "PBE0-D3(BJ)": 6.48}}, "top": {"distances_Å": {"M–X": 2.17, "M–Y": 1.75, "Y–H": 1.02, "X–H": 1.5}, "Bader_charges": {"M": 3.26, "X": -1.52, "Y": -1.34, "H": 0.68}, "gap_at_Γ_eV": {"r²SCAN+rVV10": 5.14, "PBE0-D3(BJ)": 7.16}}, "products": {"distances_Å": {"M–X": 3.31, "M–Y": 1.63, "Y–H": 1.51, "X–H": 1.01}, "Bader_charges": {"M": 3.26, "X": -1.47, "Y": -1.39, "H": 0.7}, "Y's_neighbours_Å": "C 1.45, Si 1.63", "gap_at_Γ_eV": {"r²SCAN+rVV10": 5.63, "PBE0-D3(BJ)": 7.68}}, "atoms_about_M_at_the_top_Å": "Si(M) 0.00 0.00 0.00; O -0.70 -1.43 0.15; O -1.03 1.17 -0.45; O 0.91 -0.16 -1.34; O(Y) 1.41 0.23 1.01; H(H) 0.91 0.47 1.87; O(X) -0.58 0.50 2.03; B -1.59 -2.20 0.81; C 2.59 1.05 0.69; Si -0.79 2.61 -1.14; H 2.26 2.04 0.39; H 3.13 0.56 -0.12; O -1.60 -2.25 2.18; P -1.05 0.60 3.46; H 3.19 1.08 1.60; O -2.62 0.67 3.37; O -0.72 2.11 3.91; O -0.56 -0.35 4.46; O 1.76 1.54 4.51", "rates": {"25 °C": {"log10_prefactor_per_s": 12.6, "log10_rate_once_there_per_s": -1.8, "log10_rate_at_1_bar_per_s": -1.8, "its_range_over_the_methods": [-7.0, -1.8], "free_energy_of_reaction_eV": -0.01}, "400 °C": {"log10_prefactor_per_s": 12.3, "log10_rate_once_there_per_s": 6.0, "log10_rate_at_1_bar_per_s": 1.7, "its_range_over_the_methods": [-1.2, 1.7], "free_energy_of_reaction_eV": 0.67}, "900 °C": {"log10_prefactor_per_s": 12.3, "log10_rate_once_there_per_s": 8.6, "log10_rate_at_1_bar_per_s": 2.7, "its_range_over_the_methods": [1.1, 2.7], "free_energy_of_reaction_eV": 1.52}}}}, {"cell": 2, "atoms_M_and_X": [10, 65], "chosen_for": "being typical", "outcome": "The path has 2 saddles. The barrier counts from another minimum of the molecule's, which lies 0.15 eV under the path's start. The products' lowest form is 0.42 eV under the path's own end.", "over_the_free_gas_and_the_bare_film_eV": {"before the top": {"r²SCAN+rVV10": 0.08, "r²SCAN": 0.5, "rev-vdW-DF2": 0.25, "PBE0-D3(BJ)": 0.2}, "top": {"r²SCAN+rVV10": 1.67, "r²SCAN": 2.08, "rev-vdW-DF2": 1.77, "PBE0-D3(BJ)": 1.77}, "products": {"r²SCAN+rVV10": 0.44, "r²SCAN": 0.87, "rev-vdW-DF2": 0.56, "PBE0-D3(BJ)": 0.61}}, "barrier_eV": {"r²SCAN+rVV10": 1.59, "r²SCAN": 1.58, "rev-vdW-DF2": 1.52, "PBE0-D3(BJ)": 1.57}, "r²SCAN+rVV10": {"zero-point_energies_to_add_eV": {"before the top": 0.12, "top": 0.02, "products": 0.07}, "top's_imaginary_wavenumber_with_the_rest_of_the_film_held_per_cm": 83, "each_step's_start,_saddle_and_end_over_the_path's_start,_at_the_search's_settings,_eV": [[0.0, 1.44, 1.39], [1.39, 1.42, 0.72]], "bare_film": {"M's_neighbours_Å": "O 1.60, O 1.61, O 1.62, O 1.62", "X's_neighbours_Å": "Si 1.61, Si 1.61", "angles_at_X_from_M_degrees": [137], "distances_Å": {"M–X": 1.61}, "Bader_charges": {"M": 3.27, "X": -1.63}, "gap_at_Γ_eV": {"r²SCAN+rVV10": 5.71, "PBE0-D3(BJ)": 7.73}}, "before the top": {"distances_Å": {"M–X": 1.62, "M–Y": 4.58, "Y–H": 0.97, "X–H": 3.17}, "Bader_charges": {"M": 3.27, "X": -1.63, "Y": -1.22, "H": 0.65}, "Y's_neighbours_Å": "H 0.97, C 1.42", "gap_at_Γ_eV": {"r²SCAN+rVV10": 5.25, "PBE0-D3(BJ)": 7.3}}, "top": {"distances_Å": {"M–X": 1.85, "M–Y": 1.8, "Y–H": 1.47, "X–H": 1.04}, "Bader_charges": {"M": 3.26, "X": -1.54, "Y": -1.35, "H": 0.68}, "gap_at_Γ_eV": {"r²SCAN+rVV10": 5.59, "PBE0-D3(BJ)": 7.6}}, "products": {"distances_Å": {"M–X": 4.19, "M–Y": 1.62, "Y–H": 2.89, "X–H": 0.97}, "Bader_charges": {"M": 3.25, "X": -1.45, "Y": -1.39, "H": 0.65}, "Y's_neighbours_Å": "C 1.44, Si 1.62", "gap_at_Γ_eV": {"r²SCAN+rVV10": 5.76, "PBE0-D3(BJ)": 7.79}}, "atoms_about_M_at_the_top_Å": "Si(M) 0.00 0.00 0.00; O 0.52 -0.39 1.49; O -1.08 -1.05 -0.67; O -1.06 1.25 0.33; O(Y) 1.26 -0.92 -0.90; O(X) 1.04 1.27 -0.87; H(H) 1.53 0.47 -1.32; C 2.46 -1.38 -0.30; Si -0.68 -2.47 -1.37; H 2.31 -1.63 0.75; H 3.25 -0.63 -0.40; Si 1.45 2.85 -1.07; O 0.29 -3.40 -0.49; H 2.76 -2.29 -0.82; O -0.10 -2.52 -2.90; O 0.18 3.64 -1.60; O 2.01 3.47 0.30; O 0.75 1.38 -4.00; O 2.65 2.83 -2.15", "rates": {"25 °C": {"log10_prefactor_per_s": 14.2, "log10_rate_once_there_per_s": -12.7, "log10_rate_at_1_bar_per_s": -25.4, "its_range_over_the_methods": [-32.3, -25.4], "free_energy_of_reaction_eV": 1.06}, "400 °C": {"log10_prefactor_per_s": 13.4, "log10_rate_once_there_per_s": 1.5, "log10_rate_at_1_bar_per_s": -9.5, "its_range_over_the_methods": [-12.5, -9.5], "free_energy_of_reaction_eV": 1.75}, "900 °C": {"log10_prefactor_per_s": 13.2, "log10_rate_once_there_per_s": 6.3, "log10_rate_at_1_bar_per_s": -3.8, "its_range_over_the_methods": [-5.6, -3.8], "free_energy_of_reaction_eV": 2.61}}}}, {"cell": 2, "atoms_M_and_X": [10, 104], "chosen_for": "being typical", "outcome": "The path has one saddle.", "over_the_free_gas_and_the_bare_film_eV": {"before the top": {"r²SCAN+rVV10": 0.01, "r²SCAN": 0.43, "rev-vdW-DF2": 0.22, "PBE0-D3(BJ)": 0.13}, "top": {"r²SCAN+rVV10": 1.56, "r²SCAN": 1.95, "rev-vdW-DF2": 1.68, "PBE0-D3(BJ)": 1.64}, "products": {"r²SCAN+rVV10": 0.38, "r²SCAN": 0.81, "rev-vdW-DF2": 0.45, "PBE0-D3(BJ)": 0.58}}, "barrier_eV": {"r²SCAN+rVV10": 1.54, "r²SCAN": 1.53, "rev-vdW-DF2": 1.45, "PBE0-D3(BJ)": 1.51}, "r²SCAN+rVV10": {"zero-point_energies_to_add_eV": {"before the top": 0.1, "top": -0.01, "products": 0.08}, "top's_imaginary_wavenumber_with_the_rest_of_the_film_held_per_cm": 528, "bare_film": {"M's_neighbours_Å": "O 1.60, O 1.61, O 1.62, O 1.62", "X's_neighbours_Å": "Si 1.61, Si 1.62", "angles_at_X_from_M_degrees": [143], "distances_Å": {"M–X": 1.62}, "Bader_charges": {"M": 3.27, "X": -1.63}, "gap_at_Γ_eV": {"r²SCAN+rVV10": 5.71, "PBE0-D3(BJ)": 7.73}}, "before the top": {"distances_Å": {"M–X": 1.62, "M–Y": 2.97, "Y–H": 0.97, "X–H": 3.06}, "Bader_charges": {"M": 3.28, "X": -1.63, "Y": -1.17, "H": 0.61}, "Y's_neighbours_Å": "H 0.97, C 1.43", "gap_at_Γ_eV": {"r²SCAN+rVV10": 5.11, "PBE0-D3(BJ)": 7.15}}, "top": {"distances_Å": {"M–X": 1.91, "M–Y": 1.78, "Y–H": 1.32, "X–H": 1.12}, "Bader_charges": {"M": 3.26, "X": -1.53, "Y": -1.34, "H": 0.65}, "gap_at_Γ_eV": {"r²SCAN+rVV10": 5.75, "PBE0-D3(BJ)": 7.78}}, "products": {"distances_Å": {"M–X": 3.59, "M–Y": 1.63, "Y–H": 2.28, "X–H": 0.96}, "Bader_charges": {"M": 3.26, "X": -1.46, "Y": -1.39, "H": 0.66}, "Y's_neighbours_Å": "C 1.45, Si 1.63", "gap_at_Γ_eV": {"r²SCAN+rVV10": 5.75, "PBE0-D3(BJ)": 7.77}}, "atoms_about_M_at_the_top_Å": "Si(M) 0.00 0.00 0.00; O -0.87 -1.13 -0.75; O 0.42 1.19 -1.05; O -1.13 0.93 0.78; O(Y) 1.63 -0.70 -0.12; O(X) 0.37 -0.87 1.66; H(H) 1.32 -1.09 1.10; C 2.76 0.00 -0.66; H 2.56 0.28 -1.69; H 2.98 0.89 -0.06; Si 0.60 -0.41 3.22; H 3.60 -0.66 -0.63; O -0.60 0.53 3.70; O 2.05 0.30 3.28; O 0.67 -1.74 4.10", "rates": {"25 °C": {"log10_prefactor_per_s": 14.1, "log10_rate_once_there_per_s": -12.0, "log10_rate_at_1_bar_per_s": -22.8, "its_range_over_the_methods": [-29.5, -22.8], "free_energy_of_reaction_eV": 1.0}, "400 °C": {"log10_prefactor_per_s": 13.1, "log10_rate_once_there_per_s": 1.5, "log10_rate_at_1_bar_per_s": -8.2, "its_range_over_the_methods": [-11.2, -8.2], "free_energy_of_reaction_eV": 1.69}, "900 °C": {"log10_prefactor_per_s": 12.7, "log10_rate_once_there_per_s": 6.1, "log10_rate_at_1_bar_per_s": -3.0, "its_range_over_the_methods": [-4.7, -3.0], "free_energy_of_reaction_eV": 2.55}}}}, {"cell": 3, "atoms_M_and_X": [13, 40], "chosen_for": "low products", "outcome": "The path has one saddle. The barrier counts from another minimum of the molecule's, which lies 0.57 eV under the path's start.", "over_the_free_gas_and_the_bare_film_eV": {"before the top": {"r²SCAN+rVV10": -0.65, "r²SCAN": -0.26, "rev-vdW-DF2": -0.55, "PBE0-D3(BJ)": -0.54}, "top": {"r²SCAN+rVV10": 0.65, "r²SCAN": 1.04, "rev-vdW-DF2": 0.76, "PBE0-D3(BJ)": 0.8}, "products": {"r²SCAN+rVV10": -0.74, "r²SCAN": -0.35, "rev-vdW-DF2": -0.58, "PBE0-D3(BJ)": -0.64}}, "barrier_eV": {"r²SCAN+rVV10": 1.29, "r²SCAN": 1.3, "rev-vdW-DF2": 1.3, "PBE0-D3(BJ)": 1.34}, "r²SCAN+rVV10": {"zero-point_energies_to_add_eV": {"before the top": 0.05, "top": 0.02, "products": 0.06}, "top's_imaginary_wavenumber_with_the_rest_of_the_film_held_per_cm": 66, "bare_film": {"M's_neighbours_Å": "O 1.60, O 1.60, O 1.64, O 1.65", "X's_neighbours_Å": "P 1.58, Si 1.64", "angles_at_X_from_M_degrees": [137], "distances_Å": {"M–X": 1.64}, "Bader_charges": {"M": 3.26, "X": -1.6}, "gap_at_Γ_eV": {"r²SCAN+rVV10": 5.61, "PBE0-D3(BJ)": 7.63}}, "before the top": {"distances_Å": {"M–X": 1.63, "M–Y": 5.04, "Y–H": 0.97, "X–H": 3.85}, "Bader_charges": {"M": 3.26, "X": -1.6, "Y": -1.16, "H": 0.6}, "Y's_neighbours_Å": "H 0.97, C 1.44", "gap_at_Γ_eV": {"r²SCAN+rVV10": 5.11, "PBE0-D3(BJ)": 7.17}}, "top": {"distances_Å": {"M–X": 2.14, "M–Y": 1.77, "Y–H": 1.05, "X–H": 1.41}, "Bader_charges": {"M": 3.26, "X": -1.52, "Y": -1.34, "H": 0.68}, "gap_at_Γ_eV": {"r²SCAN+rVV10": 5.45, "PBE0-D3(BJ)": 7.46}}, "products": {"distances_Å": {"M–X": 3.65, "M–Y": 1.63, "Y–H": 1.53, "X–H": 1.0}, "Bader_charges": {"M": 3.26, "X": -1.44, "Y": -1.39, "H": 0.68}, "Y's_neighbours_Å": "C 1.45, Si 1.63", "gap_at_Γ_eV": {"r²SCAN+rVV10": 5.6, "PBE0-D3(BJ)": 7.62}}, "atoms_about_M_at_the_top_Å": "Si(M) 0.00 0.00 0.00; O -1.20 -0.99 -0.35; O 1.44 -0.65 -0.22; O -0.17 0.13 1.65; O(Y) -0.30 1.73 -0.15; H(H) -0.23 1.74 -1.20; O(X) 0.15 0.66 -2.03; B 2.72 -0.25 0.00; C -1.47 2.37 0.46; H -2.32 1.69 0.41; H -1.21 2.60 1.49; P -0.22 0.40 -3.49; H -1.67 3.28 -0.11; O 0.21 -1.08 -3.78; O -1.82 0.34 -3.48; B 1.67 3.82 -0.23; O 1.77 3.63 -1.59; O 0.58 4.49 0.25; O 0.34 1.29 -4.51", "rates": {"25 °C": {"log10_prefactor_per_s": 12.0, "log10_rate_once_there_per_s": -9.9, "log10_rate_at_1_bar_per_s": -9.9, "its_range_over_the_methods": [-14.6, -9.9], "free_energy_of_reaction_eV": -0.16}, "400 °C": {"log10_prefactor_per_s": 11.5, "log10_rate_once_there_per_s": 1.8, "log10_rate_at_1_bar_per_s": -1.6, "its_range_over_the_methods": [-4.5, -1.6], "free_energy_of_reaction_eV": 0.48}, "900 °C": {"log10_prefactor_per_s": 11.3, "log10_rate_once_there_per_s": 5.7, "log10_rate_at_1_bar_per_s": 0.8, "its_range_over_the_methods": [-0.9, 0.8], "free_energy_of_reaction_eV": 1.3}}}}, {"cell": 3, "atoms_M_and_X": [27, 95], "chosen_for": "being typical", "outcome": "The path has one saddle. The barrier counts from another minimum of the molecule's, which lies 0.55 eV under the path's start.", "over_the_free_gas_and_the_bare_film_eV": {"before the top": {"r²SCAN+rVV10": -0.09, "r²SCAN": 0.35, "rev-vdW-DF2": 0.07, "PBE0-D3(BJ)": 0.08}, "top": {"r²SCAN+rVV10": 1.68, "r²SCAN": 2.12, "rev-vdW-DF2": 1.76, "PBE0-D3(BJ)": 1.86}, "products": {"r²SCAN+rVV10": 0.4, "r²SCAN": 0.84, "rev-vdW-DF2": 0.49, "PBE0-D3(BJ)": 0.54}}, "barrier_eV": {"r²SCAN+rVV10": 1.77, "r²SCAN": 1.77, "rev-vdW-DF2": 1.68, "PBE0-D3(BJ)": 1.78}, "r²SCAN+rVV10": {"zero-point_energies_to_add_eV": {"before the top": 0.14, "top": -0.01, "products": 0.08}, "top's_imaginary_wavenumber_with_the_rest_of_the_film_held_per_cm": 774, "bare_film": {"M's_neighbours_Å": "O 1.60, O 1.62, O 1.62, O 1.63", "X's_neighbours_Å": "Si 1.60, Si 1.62", "angles_at_X_from_M_degrees": [138], "distances_Å": {"M–X": 1.6}, "Bader_charges": {"M": 3.26, "X": -1.63}, "gap_at_Γ_eV": {"r²SCAN+rVV10": 5.61, "PBE0-D3(BJ)": 7.63}}, "before the top": {"distances_Å": {"M–X": 1.6, "M–Y": 4.08, "Y–H": 0.98, "X–H": 4.62}, "Bader_charges": {"M": 3.26, "X": -1.63, "Y": -1.24, "H": 0.65}, "Y's_neighbours_Å": "H 0.98, C 1.44", "other_bonds_changed": {"made": {"Si–O(Y)": 1}}, "gap_at_Γ_eV": {"r²SCAN+rVV10": 5.67, "PBE0-D3(BJ)": 7.71}}, "top": {"distances_Å": {"M–X": 1.81, "M–Y": 1.87, "Y–H": 1.34, "X–H": 1.12}, "Bader_charges": {"M": 3.26, "X": -1.53, "Y": -1.32, "H": 0.64}, "gap_at_Γ_eV": {"r²SCAN+rVV10": 5.55, "PBE0-D3(BJ)": 7.55}}, "products": {"distances_Å": {"M–X": 3.41, "M–Y": 1.62, "Y–H": 2.94, "X–H": 0.98}, "Bader_charges": {"M": 3.25, "X": -1.51, "Y": -1.39, "H": 0.7}, "Y's_neighbours_Å": "C 1.45, Si 1.62", "gap_at_Γ_eV": {"r²SCAN+rVV10": 5.4, "PBE0-D3(BJ)": 7.46}}, "atoms_about_M_at_the_top_Å": "Si(M) 0.00 0.00 0.00; O -0.46 1.55 -0.05; O 1.56 -0.13 0.58; O -0.77 -0.57 1.37; O(X) -1.05 -1.03 -1.05; O(Y) 0.81 0.02 -1.68; H(H) -0.19 -0.86 -1.76; Si 2.75 0.76 -0.06; C 0.58 1.06 -2.64; H 0.40 2.00 -2.12; Si -1.19 0.22 2.70; Si -1.42 2.47 0.87; O 2.23 2.17 -0.62; Si -2.50 -0.76 -1.86; O -3.01 0.65 -1.31; H -0.28 0.84 -3.27; H 1.47 1.15 -3.27; O 3.66 0.02 -1.17; O -0.48 -3.73 -1.19; O 0.40 -1.74 -3.62; O -2.02 -0.80 -3.41; O -3.57 -1.92 -1.61; Si -0.97 -1.46 -4.43", "rates": {"25 °C": {"log10_prefactor_per_s": 15.6, "log10_rate_once_there_per_s": -14.3, "log10_rate_at_1_bar_per_s": -24.8, "its_range_over_the_methods": [-32.3, -24.8], "free_energy_of_reaction_eV": 1.04}, "400 °C": {"log10_prefactor_per_s": 14.4, "log10_rate_once_there_per_s": 1.1, "log10_rate_at_1_bar_per_s": -9.1, "its_range_over_the_methods": [-12.4, -9.1], "free_energy_of_reaction_eV": 1.76}, "900 °C": {"log10_prefactor_per_s": 14.0, "log10_rate_once_there_per_s": 6.4, "log10_rate_at_1_bar_per_s": -3.5, "its_range_over_the_methods": [-5.4, -3.5], "free_energy_of_reaction_eV": 2.66}}}, "doubts": ["Some of these results are doubtful; see the notes after them."], "notes_on_the_results": {"doubts": ["The path's stretches weren't all joined by saddles' own descents, so it may have a further hump."]}}], "run_times": ["r²SCAN+rVV10 relaxation of the film alone, in VASP, 3 runs (113 atoms): 338 to 734 s each on 16 vCPUs (AMD EPYC, Intel Xeon).", "a search for the reaction's paths with the learned potential PET-MAD and D3(BJ), 3 runs (119 atoms): 5,432 to 6,364 s each on 8 vCPUs (AMD EPYC).", "r²SCAN+rVV10 search for the saddle and its two sides, in VASP, with the learned potential PET-MAD choosing the steps, 6 runs (119 atoms): 2,509 to 4,489 s each on 16 vCPUs (AMD EPYC, Intel Xeon).", "r²SCAN+rVV10 relaxation of the products, in VASP, with the learned potential PET-MAD choosing the steps, 6 runs (119 atoms): 202 to 451 s each on 16 vCPUs (AMD EPYC, Intel Xeon).", "r²SCAN+rVV10 relaxation of the film once the gas is taken out, in VASP, with the learned potential PET-MAD choosing the steps, 6 runs (113 atoms): 265 to 461 s each on 16 vCPUs (AMD EPYC).", "a search for the molecule's other poses with the learned potential PET-MAD and D3(BJ), 6 runs (119 atoms): 103 to 137 s each on 4 vCPUs (AMD EPYC).", "single points in r²SCAN+rVV10, then rev-vdW-DF2, then r²SCAN, then PBE0-D3(BJ), in VASP, 22 runs (6 to 119 atoms): 226 to 1,641 s each on 16 vCPUs (AMD EPYC, Intel Xeon).", "r²SCAN+rVV10 vibrations of the reacting atoms, by finite differences, in VASP, 24 runs (113 to 119 atoms): 525 to 4,960 s each on 16 vCPUs (AMD EPYC, Intel Xeon).", "r²SCAN+rVV10 single points with no spin, opposed spins and as a triplet, in VASP, 12 runs (119 atoms): 1,006 to 4,361 s each on 16 vCPUs (AMD EPYC, Intel Xeon).", "r²SCAN+rVV10 relaxation of the intact molecule, in VASP, with the learned potential PET-MAD choosing the steps (119 atoms): 101 s on 16 vCPUs (AMD EPYC).", "r²SCAN+rVV10 relaxation and vibrations of the free gas, in VASP (6 atoms): 964 s on 16 vCPUs (AMD EPYC)."]}